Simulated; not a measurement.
{"series": "Ions by the loss of F from AsHₙF, in the gas", "what_changes": "the number of H ligands, n", "about": "These values are gathered from the members' own records, and the series may have further members that aren't given here. A pair of members is compared in the methods that have both. The methods disagree on it if two put it in opposite orders, each by more than any stated margin, and it's otherwise too close to tell if one is within that margin. Signs are counted likewise. A percentage is null where the mean size is within the margin. Agreement between methods doesn't show that they're right.", "quantities": [{"quantity": "the threshold at 0 K of dissociative attachment, with the electron on what is lost, in eV", "methods_and_checks": ["A threshold is the least energy that an electron has to bring for the parts at rest, with no barrier or resonance calculated, and a negative one means that the step gives out energy. Single points in PySCF, in a triple-zeta basis with diffuse functions (quadruple zeta for CCSD(T)), on ωB97X-D3(BJ) structures, with a shared spin–orbit shift and, unless the value is vertical, zero-point energy. A member may never have been made. Each ion has the lowest form that any start reached. Other isomers weren't searched for, and may lie lower. Thresholds of attachment aren't checked against measurements."], "members": [{"member": "e⁻ + AsF → As + F⁻", "ωB97M-V": 0.9, "PBE0-D3(BJ)": 0.94, "r²SCAN-D4": 1.0, "B2GP-PLYP-D3(BJ)": 0.82, "CCSD(T)": 0.76}, {"member": "e⁻ + AsHF → AsH + F⁻", "ωB97M-V": 0.9, "PBE0-D3(BJ)": 0.92, "r²SCAN-D4": 0.95, "B2GP-PLYP-D3(BJ)": 0.84, "CCSD(T)": 0.83}], "agreement": {"margin": 0.05, "all methods": {"on_each_member's_sign": {"agree": 2, "disagree": 0}, "on_each_pair's_order": {"agree": 0, "disagree": 0, "too_close_to_tell": 1}}, "PBE0-D3(BJ) against ωB97M-V": {"on_each_member's_sign": {"agree": 2, "disagree": 0}, "on_each_pair's_order": {"agree": 0, "disagree": 0, "too_close_to_tell": 1}, "mean_difference": 0.03, "mean_absolute_difference_as_percent_of_the_mean_size": 3.3, "mean_absolute_difference_in_changes_between_members_as_percent_of_their_mean_size": null}, "r²SCAN-D4 against ωB97M-V": {"on_each_member's_sign": {"agree": 2, "disagree": 0}, "on_each_pair's_order": {"agree": 0, "disagree": 0, "too_close_to_tell": 1}, "mean_difference": 0.075, "mean_absolute_difference_as_percent_of_the_mean_size": 8.3, "mean_absolute_difference_in_changes_between_members_as_percent_of_their_mean_size": null}, "B2GP-PLYP-D3(BJ) against ωB97M-V": {"on_each_member's_sign": {"agree": 2, "disagree": 0}, "on_each_pair's_order": {"agree": 0, "disagree": 0, "too_close_to_tell": 1}, "mean_difference": -0.07, "mean_absolute_difference_as_percent_of_the_mean_size": 7.8, "mean_absolute_difference_in_changes_between_members_as_percent_of_their_mean_size": null}, "CCSD(T) against ωB97M-V": {"on_each_member's_sign": {"agree": 2, "disagree": 0}, "on_each_pair's_order": {"agree": 0, "disagree": 0, "too_close_to_tell": 1}, "mean_difference": -0.105, "mean_absolute_difference_as_percent_of_the_mean_size": 11.7, "mean_absolute_difference_in_changes_between_members_as_percent_of_their_mean_size": null}}}, {"quantity": "the threshold at 0 K of dissociative ionisation, in eV", "methods_and_checks": ["A threshold is the least energy that an electron has to bring for the parts at rest, with no barrier or resonance calculated, and a negative one means that the step gives out energy. Single points in PySCF, in a triple-zeta basis with diffuse functions (quadruple zeta for CCSD(T)), on ωB97X-D3(BJ) structures, with a shared spin–orbit shift and, unless the value is vertical, zero-point energy. A member may never have been made. Each ion has the lowest form that any start reached. Other isomers weren't searched for, and may lie lower. The check that follows covers only the members that are marked as within it. On 16 measured thresholds of dissociative ionisation (of halomethanes, three hydrides and three carbonyls), ωB97M-V is off by a mean of 0.25 eV (2.1%), which passes the limit of 3% that was set beforehand, as do its trends."], "members": [{"member": "e⁻ + AsF → As⁺ + F + 2 e⁻", "note": "One determinant may give only part of the spin–orbit lowering of the free As⁺, so thresholds that produce it may be too high.", "ωB97M-V": 13.84, "PBE0-D3(BJ)": 13.98, "r²SCAN-D4": 14.26, "B2GP-PLYP-D3(BJ)": 13.85, "CCSD(T)": 13.9}, {"member": "e⁻ + AsHF → AsH⁺ + F + 2 e⁻", "ωB97M-V": 13.67, "PBE0-D3(BJ)": 13.77, "r²SCAN-D4": 14.03, "B2GP-PLYP-D3(BJ)": 13.68, "CCSD(T)": 13.73}], "agreement": {"margin": 0.05, "all methods": {"on_each_member's_sign": {"agree": 2, "disagree": 0}, "on_each_pair's_order": {"agree": 1, "disagree": 0}}, "PBE0-D3(BJ) against ωB97M-V": {"on_each_member's_sign": {"agree": 2, "disagree": 0}, "on_each_pair's_order": {"agree": 1, "disagree": 0}, "mean_difference": 0.12, "mean_absolute_difference_as_percent_of_the_mean_size": 0.9, "mean_absolute_difference_in_changes_between_members_as_percent_of_their_mean_size": 23.5}, "r²SCAN-D4 against ωB97M-V": {"on_each_member's_sign": {"agree": 2, "disagree": 0}, "on_each_pair's_order": {"agree": 1, "disagree": 0}, "mean_difference": 0.39, "mean_absolute_difference_as_percent_of_the_mean_size": 2.8, "mean_absolute_difference_in_changes_between_members_as_percent_of_their_mean_size": 35.3}, "B2GP-PLYP-D3(BJ) against ωB97M-V": {"on_each_member's_sign": {"agree": 2, "disagree": 0}, "on_each_pair's_order": {"agree": 1, "disagree": 0}, "mean_difference": 0.01, "mean_absolute_difference_as_percent_of_the_mean_size": 0.1, "mean_absolute_difference_in_changes_between_members_as_percent_of_their_mean_size": 0.0}, "CCSD(T) against ωB97M-V": {"on_each_member's_sign": {"agree": 2, "disagree": 0}, "on_each_pair's_order": {"agree": 1, "disagree": 0}, "mean_difference": 0.06, "mean_absolute_difference_as_percent_of_the_mean_size": 0.4, "mean_absolute_difference_in_changes_between_members_as_percent_of_their_mean_size": 0.0}}}, {"quantity": "the threshold at 0 K of dissociative attachment, with the electron on what remains, in eV", "methods_and_checks": ["A threshold is the least energy that an electron has to bring for the parts at rest, with no barrier or resonance calculated, and a negative one means that the step gives out energy. Single points in PySCF, in a triple-zeta basis with diffuse functions (quadruple zeta for CCSD(T)), on ωB97X-D3(BJ) structures, with a shared spin–orbit shift and, unless the value is vertical, zero-point energy. A member may never have been made. Each ion has the lowest form that any start reached. Other isomers weren't searched for, and may lie lower. Thresholds of attachment aren't checked against measurements."], "members": [{"member": "e⁻ + AsF → As⁻ + F", "ωB97M-V": 3.43, "PBE0-D3(BJ)": 3.37, "r²SCAN-D4": 3.44, "B2GP-PLYP-D3(BJ)": 3.46, "CCSD(T)": 3.39}, {"member": "e⁻ + AsHF → AsH⁻ + F", "ωB97M-V": 3.19, "PBE0-D3(BJ)": 3.12, "r²SCAN-D4": 3.18, "B2GP-PLYP-D3(BJ)": 3.22, "CCSD(T)": 3.16}], "agreement": {"margin": 0.05, "all methods": {"on_each_member's_sign": {"agree": 2, "disagree": 0}, "on_each_pair's_order": {"agree": 1, "disagree": 0}}, "PBE0-D3(BJ) against ωB97M-V": {"on_each_member's_sign": {"agree": 2, "disagree": 0}, "on_each_pair's_order": {"agree": 1, "disagree": 0}, "mean_difference": -0.065, "mean_absolute_difference_as_percent_of_the_mean_size": 2.0, "mean_absolute_difference_in_changes_between_members_as_percent_of_their_mean_size": 4.2}, "r²SCAN-D4 against ωB97M-V": {"on_each_member's_sign": {"agree": 2, "disagree": 0}, "on_each_pair's_order": {"agree": 1, "disagree": 0}, "mean_difference": 0.0, "mean_absolute_difference_as_percent_of_the_mean_size": 0.3, "mean_absolute_difference_in_changes_between_members_as_percent_of_their_mean_size": 8.3}, "B2GP-PLYP-D3(BJ) against ωB97M-V": {"on_each_member's_sign": {"agree": 2, "disagree": 0}, "on_each_pair's_order": {"agree": 1, "disagree": 0}, "mean_difference": 0.03, "mean_absolute_difference_as_percent_of_the_mean_size": 0.9, "mean_absolute_difference_in_changes_between_members_as_percent_of_their_mean_size": 0.0}, "CCSD(T) against ωB97M-V": {"on_each_member's_sign": {"agree": 2, "disagree": 0}, "on_each_pair's_order": {"agree": 1, "disagree": 0}, "mean_difference": -0.035, "mean_absolute_difference_as_percent_of_the_mean_size": 1.1, "mean_absolute_difference_in_changes_between_members_as_percent_of_their_mean_size": 4.2}}}]}